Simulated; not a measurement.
{"formula": "ScInSe2", "space_group": "R3m", "property": "self-trapping of a carrier as a small polaron", "of": {"carrier": "electron"}, "method": {"name": "r²SCAN+rVV10 supercell at one k-point, searched from several distortions in PBEsol, with the carrier's self-interaction avoided by taking its energy from an orbital of the distorted, neutral cell and its forces from a run with a twentieth of it", "program": "VASP 6.6.1, with our DFT code for the permittivities", "known_error": "In 34 cases in oxides and halides, of which only three were free holes, it agreed with measurement on whether a carrier traps itself."}, "notes": ["A starting distortion around a single atom was calculated for Sc and In, and for no other element."], "caution": "The crystal's structure or ground state is in some doubt; see the notes after the results.", "structure": {"cell": {"a": 3.869, "c": 23.192}, "sites": [["Sc", "3a", 0, 0, 0], ["In", "3a", 0, 0, 0.168], ["Se", "3a", 0, 0, 0.3999], ["Se", "3a", 0, 0, 0.6007]], "relaxed_in": "r²SCAN+rVV10", "starting_structure": "a calculated one from the Alexandria database"}, "values": {"trapping_energy_eV": 0.0}, "ground_state": {"method": "r²SCAN+rVV10", "program": "our DFT code", "energy_above_hull_meV_per_atom": 46, "magnetic_order": "none"}, "notes_on_the_results": {"notes": ["The supercell has 48 atoms, and its images lie 11.2 Å apart. In that cell, at one mean-value k-point, away from Γ, VASP relaxed four starting distortions with PBEsol, in which none bound the electron, and then the likeliest of them with r²SCAN+rVV10. In r²SCAN+rVV10, at that k-point, the undistorted cell's lowest empty orbital is 72% on Sc, 14% on In and 13% on Se, counting only what lies within spheres about the atoms, which would miss much of it if it is s-like.", "No self-trapped electron was found. From the likeliest starting structure it spread too far to count as localised in both functionals, even when the forces that it exerts on the atoms were artificially increased. So the trapping energy is given as 0. A large polaron, wider than the cell, isn't ruled out.", "The remaining notes are on the crystal's structure and ground state.", "Another structure of this formula, one built by analogy with a form of TlScSe₂, in space group R-3m, lies 10 meV per atom below the crystal.", "In r²SCAN+rVV10, a gap as narrow as this crystal's is often half the real one, or less."]}, "run_times": {"this_property": ["Our DFT code, r²SCAN single point, 3 runs (4 atoms): from 7 s (100 k-points) to 36 s (2,646 k-points) on 4 vCPUs (AMD EPYC), summing to 52 s.", "Our DFT code, r²SCAN single point with band energies, 3 runs (4 atoms, 256 k-points): from 11 s (bands at 19 k-points) to 20 s (bands at 151 k-points) on 4 vCPUs (AMD EPYC), summing to 43 s.", "Our DFT code, r²SCAN DFPT Γ-point phonons, permittivity and Born charges with their ground state (4 atoms, 256 k-points, 500-point k-mesh for the density and further k-points of its own for the field's response): 35 s on 16 vCPUs (AMD EPYC).", "Our DFT code, r²SCAN DFPT Γ-point phonons with their ground state (4 atoms, 1,323 k-points): 27 s on 16 vCPUs (AMD EPYC)."]}}